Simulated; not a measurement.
{"formula": "CuNb2O6", "space_group": "C2", "property": "lattice thermal conductivity", "of": {"temperature_K": 300}, "method": {"name": "the phonons' Boltzmann equation with three-phonon, four-phonon and isotope scattering but none by spins, and wave-like tunnelling between branches, on forces from r²SCAN", "program": "The DFT code, phono3py 4.13 and FourPhonon 1.3, with our own scripts for the force constants", "known_error": "In our test of r²SCAN near 300 K on 7 crystals with such strongly damped phonons, it was typically a factor of 1.4 from the measured value, and mostly too low. None of those was a metal or a magnet, or held hydrogen."}, "notes": ["The crystal is taken as perfectly ordered, and any mixing of its elements on one kind of site, as in a solid solution, would usually lower the conductivity, and greatly if their masses differ widely.", "The conductivity is a mean over directions, for the perfect lattice as it is at 0 K, whether or not that survives to this temperature.", "The force constants were fitted to the forces in 36 randomly displaced supercells, with Born charges found by perturbation theory with PBEsol+U, on the crystal as relaxed in that, with a U of 7 eV on Cu.", "The forces are those of the ferromagnetic state that was calculated, at 0 K. Heat that the spins carry is left out, and so is their scattering of phonons. That scattering would lower the lattice's part, above all where the spins are disordered. In our test at 300 K, MnF₂, MnO and MnTe, and NiO and Fe₂O₃ with a U, came out at 0.7 to 1.4 times their measured conductivities, but Cr₂O₃ at 3.4 times.", "The strongest bonds set the cubic forces' share, which says little of a loosely held atom.", "The carriers' medians are weighted by the heat that each mode carries, and that of the free path needn't be the product of the other two. These medians follow whichever modes still carry the heat, so more scattering can raise them.", "Branches are counted from the lowest at each wavevector.", "The phonons' mesh has 210 wavevectors, and a listed mode's share of the heat is that of all its equivalent wavevectors together. The modes nearest Γ also stand for the longer waves that the mesh misses, so their shares, and those of the lowest frequencies, depend on the mesh.", "Tunnelling between branches is in the conductivity, and is left out of the shares of the heat and of the medians.", "An element's sites are numbered in the order in which the structure lists them.", "The heat capacity and the diffusivity too are the vibrations' alone.", "Wavevectors q are in the reciprocal axes of the conventional cell.", "The remaining notes are on the crystal's structure and ground state.", "r²SCAN can choose the wrong magnetic order, or give one to a crystal that really has none."], "caution": "Some of these results are doubtful; see the notes after them.", "structure": {"cell": {"a": 15.305, "b": 8.51, "c": 4.595, "beta": 90.81}, "sites": [["Cu", "2a", 0, 0, 0], ["Cu", "4c", 0.1674, 0.4926, 0.4935], ["Nb", "2a", 0, 0.6303, 0], ["Nb", "2b", 0, 0.2943, 0.5], ["Nb", "4c", 0.1476, 0.8462, 0.5092], ["Nb", "4c", 0.1845, 0.1816, 0.001], ["O", "4c", 0.0458, 0.4877, 0.7434], ["O", "4c", 0.0535, 0.8288, 0.7701], ["O", "4c", 0.0582, 0.1653, 0.7745], ["O", "4c", 0.1073, 0.6657, 0.2662], ["O", "4c", 0.1108, 0.3198, 0.2695], ["O", "4c", 0.1192, 0.0035, 0.2544], ["O", "4c", 0.2113, 0.0009, 0.7665], ["O", "4c", 0.2196, 0.6691, 0.734], ["O", "4c", 0.2266, 0.3305, 0.7352]], "relaxed_in": "r²SCAN", "starting_structure": "a calculated one from the Alexandria database"}, "values": {"conductivity_W_per_m_K": 2.2, "conductivity_by_axis_W_per_m_K": {"a": 1.8, "b": 2.2, "c": 2.6}, "isotopically_pure_conductivity_W_per_m_K": 2.2, "conductivity_in_100_nm_grains_W_per_m_K": 2.0, "conductivity_by_axis_within_one_100_nm_grain_W_per_m_K": {"a": 1.6, "b": 2.1, "c": 2.4}, "frequency_below_which_heat_is_carried_in_100_nm_grains_cm-1": {"50%": 73, "90%": 248}, "percent_of_heat_by_the_lowest_three_branches_in_100_nm_grains": 49, "lattice_thermal_diffusivity_mm2_per_s": 0.76, "isochoric_heat_capacity_MJ_per_m3_K": 2.88, "heat_carriers": {"median_free_path_nm": 7.4, "median_speed_km_per_s": 2.9, "median_lifetime_ps": 2.5, "percent_of_heat_capacity_that_carries_half_the_heat": 0.58}, "frequency_below_which_heat_is_carried_cm-1": {"50%": 70, "90%": 219}, "percent_of_heat_by_frequency_cm-1": {"0 to 50": 29, "50 to 100": 41, "100 to 150": 11, "150 to 200": 7, "200 to 250": 3, "250 to 300": 2, "300 to 350": 1, "over 350": 5}, "percent_of_heat_by_branch": {"1": 14, "2": 26, "3": 12, "4": 19, "5": 3, "6": 2, "7 to 81": 25}, "modes_that_carry_the_most_heat": [{"branch": 4, "at": "q = (0, 1/5, 0)", "equivalent_wavevectors": 2, "frequency_cm-1": 58, "speed_km_per_s": 7.2, "lifetime_ps": 7.0, "percent_of_heat": 6.7}, {"branch": 3, "at": "q = (0, 0, 1/7)", "equivalent_wavevectors": 2, "frequency_cm-1": 73, "speed_km_per_s": 6.5, "lifetime_ps": 5.3, "percent_of_heat": 5.9}, {"branch": 2, "at": "q = (1/3, 1/5, 0)", "equivalent_wavevectors": 4, "frequency_cm-1": 38, "speed_km_per_s": 3.4, "lifetime_ps": 12, "percent_of_heat": 4.4}, {"branch": 4, "at": "q = (1/3, 0, 0)", "equivalent_wavevectors": 2, "frequency_cm-1": 47, "speed_km_per_s": 6.3, "lifetime_ps": 5.9, "percent_of_heat": 3.8}, {"branch": 4, "at": "q = (1/3, 1/5, 0)", "equivalent_wavevectors": 4, "frequency_cm-1": 70, "speed_km_per_s": 6.1, "lifetime_ps": 2.8, "percent_of_heat": 3.4}, {"branch": 2, "at": "q = (0, 1/5, 1/7)", "equivalent_wavevectors": 4, "frequency_cm-1": 46, "speed_km_per_s": 3.4, "lifetime_ps": 5.0, "percent_of_heat": 2.2}, {"branch": 2, "at": "q = (1/3, 0, −1/7)", "equivalent_wavevectors": 2, "frequency_cm-1": 42, "speed_km_per_s": 3.1, "lifetime_ps": 11, "percent_of_heat": 2.1}, {"branch": 2, "at": "q = (0, 0, 1/7)", "equivalent_wavevectors": 2, "frequency_cm-1": 40, "speed_km_per_s": 3.7, "lifetime_ps": 5.4, "percent_of_heat": 1.9}], "heat_capacity_weighted_anharmonic_linewidth_percent_of_frequency": 4.9, "cubic_forces_at_classical_thermal_displacements_percent_of_harmonic": 16, "four_phonon_percent_of_heat_carrying_phonons_scattering": 9, "tunnelling_percent_of_conductivity": 47}, "ground_state": {"method": "r²SCAN", "program": "dft", "energy_above_hull_meV_per_atom": 32, "magnetic_order": "ferromagnetic", "kind_of_order_is_decided_in_this_method": false}, "notes_on_the_results": {"notes": ["The conductivity would be 6% higher without four-phonon scattering, and unchanged in the relaxation-time approximation.", "Our own correction for the longest sound waves, which phono3py's mesh samples poorly, gives 10% of the conductivity.", "The grains' walls are taken to scatter every phonon. The conductivity in grains includes 1.0 W/(m K) of tunnelling, which was calculated again with the walls' scattering added to the modes' widths. The values by axis within one grain include tunnelling.", "Tunnelling isn't calculated again for the mean values without four-phonon scattering and with one isotope of each element, but is held at 1.0 W/(m K).", "By the fitted force constants, the lowest optical mode at Γ is 36 cm⁻¹, with 85% of its kinetic energy on Nb (26% on Nb3 and 23% on Nb4) and 14% on O; and the lowest mode of the waves that double the cell, at the zone-boundary point q = (1, 0, 0), is 38 cm⁻¹, with 86% of its kinetic energy on Nb (33% on Nb3 and 30% on Nb4). Under 40 cm⁻¹ the fit can be off by tens of cm⁻¹, and can hide a weak instability. A mode can be low because its atoms are heavy, so these shares needn't show which atom is held most loosely.", "At 300 K its phonons are strongly damped. Heat then also shifts their frequencies, which is left out, and can change the value by a third or more.", "A separate calculation of its harmonic spectrum, by frozen waves, found no imaginary mode at its own wavevectors.", "The remaining notes are on the crystal's structure and ground state.", "The crystal's relaxation began in space group P321 with 27 atoms in the primitive cell, and didn't keep that symmetry.", "Another structure of this formula, a measured one (COD 1006090) in space group P2_1/c, lies 30 meV per atom below the crystal.", "Without a U, the gap in r²SCAN of a compound with moments on an open d shell can be several times too narrow."]}, "run_times": {"this_property": ["Drawing of randomly displaced supercells: 20 s on 4 vCPUs (AMD EPYC).", "r²SCAN single point, 38 runs (spin-polarised): from 2.5 min (324 atoms, 2 k-points) to 24 min (540 atoms, 2 k-points) on 16 vCPUs, summing to 6.0 h.", "r²SCAN single point, out of memory, 2 runs (540 atoms, 2×2×2 k-mesh, spin-polarised): 11 to 14 s each on 16 vCPUs (Intel Xeon).", "PBEsol+U single point, 3 runs (spin-polarised): from 41 s to 49 s (both of those: 108 atoms, 8 k-points) on 16 vCPUs, summing to 2.2 min.", "PBEsol+U search for the lowest filling of the orbitals (108 atoms, 4 k-points, spin-polarised, light settings): 25 min on 16 vCPUs (Intel Xeon).", "PBEsol+U relaxation, 2 runs (108 atoms, spin-polarised): 5.0 min (40 k-points, 2 steps) and 5.4 min (8 k-points, 10 steps) on 16 vCPUs (Intel Xeon).", "PBEsol+U single point with band energies, 3 runs (27 atoms, 120 k-points, spin-polarised): from 89 s (bands at 87 k-points) to 1.7 min (bands at 26 k-points) on 16 vCPUs (Intel Xeon), summing to 4.7 min.", "PBEsol+U DFPT permittivity and Born charges with their ground state (27 atoms, 48 k-points, further k-points of its own for the field's response, spin-polarised): 90 s on 16 vCPUs (Intel Xeon).", "phono3py and FourPhonon, phonon Boltzmann transport with three-phonon scattering and randomly sampled four-phonon processes, after a fit of force constants to given forces (27 atoms, 210 three-phonon q-points): 27 min on 16 vCPUs (AMD EPYC).", "Together these used 116 vCPU-hours."]}}